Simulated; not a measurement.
{"guest": "F", "face": "Ru(10-10)", "about": "F on the face and between the atoms under it. That bears on whether it gathers at the face of a growing film of Ru, or is buried in it.", "coverage": "1 F atom in the cell, or 1.4 on each nm²", "method": "Plane-wave PAW DFT in VASP 6.6.1, with its usual datasets at 450 eV. rev-vdW-DF2 made the structures, from the proposals of the learned potential PET-MAD. RPBE, BEEF-vdW and r²SCAN+rVV10 are single points on those, with all lengths scaled to each one's own lattice. The face is an ideal one, in a small cell with no other defect, and energies are electronic unless they say otherwise. The slab is Ru60, 10.0 Å thick with its lowest 18 atoms held, in a cell of 0.69 nm² by 23.7 Å. Its k-mesh is 3×3 for structures and 4×4 shifted for energies, which are extrapolated from a Gaussian smearing of 0.2 eV, and have a dipole correction. The slab's runs have no spin, and each state was tested for a magnet from one start in rev-vdW-DF2. Against rev-vdW-DF2's, lengths are +0.9% in RPBE, +0.8% in BEEF-vdW, -0.3% in r²SCAN+rVV10. A depth is measured from the surface that a ball of radius 4 Å traces as it rolls over the film's nuclei. An atom is on the face where that is negative, shallow down to 2.15 Å, and deep from there to 4.3 Å.", "search": "PET-MAD relaxed 114 starts of the atom, on the face and under it, and found 9 minima that leave the other atoms on their sites. DFT relaxed the lowest few of each zone, and also started in up to three shallow holes where PET-MAD has no minimum. A zone's state is the lowest that ended there. Any structure in which whole planes of the film had slid was set aside, even if lower, since these values are for the unfaulted film. PET-MAD then tried 9 bands between near minima, and 48 pushes of the atom. A top is the highest saddle that DFT converged on the lowest route that was found between two states, and was followed down on both sides. A route may begin at any site on the face whose depth is less than −0.8 Å, since moves along the face are taken to be easier. A lower state or route may exist, and a hop this near the face needn't have the bulk's barrier. Last, as a test, each buried state with a film atom over 0.6 Å off its clean site was shaken at random, by about 0.08 Å an atom, and relaxed again. One such shake can miss an unstable state.", "known_errors": ["Our check against measurements, mostly quoted ones, had only lone atoms in pure metals, with no halogen and only two on a lattice site. It added the interstitials' zero-point energies. For the deepest H's energy against the enthalpy of solution in the bulk, in 14 cases (H), rev-vdW-DF2 was off by a mean 0.11 eV (24% of their mean size), and by 21% in the changes between them, which met our mark. The first figure is 42% in RPBE, 52% in BEEF-vdW and 23% in r²SCAN+rVV10. For the face's state against the deepest, beside the enthalpy of segregation, in 15 cases (C, S, Si and H), rev-vdW-DF2 was off by a mean 0.29 eV (23% of their mean size), and by 56% in the changes between them, which missed our mark. The first figure is 25% in RPBE, 25% in BEEF-vdW and 30% in r²SCAN+rVV10. Those on a lattice site were off by 0.70 eV (50%) and 0.75 eV (79%), against measurements that we had marked beforehand as weak.", "For the barriers against measured ones, most of which are of diffusion in the bulk and were set beside the inner hop's, in 15 cases (C, H, N and O), rev-vdW-DF2 was off by a mean 0.24 eV (18% of their mean size), and by 34% in the changes between them, which missed our mark. The first figure is 17% in RPBE, 19% in BEEF-vdW and 19% in r²SCAN+rVV10.", "In random samples, the differences between a case's states and tops moved by a mean 0.01 eV (1% of their mean size) and at most 0.10 eV, in 174 cases, with two more k-points each way in rev-vdW-DF2. Lone atoms' formation energies then moved by a mean 0.01 eV (1% of their mean size) and at most 0.14 eV, in 171 cases. The Bader charges' grid wasn't tested.", "Our DFT code, a second code with its own datasets, differed on the energies between states and tops by a mean 0.02 eV (1% of their mean size) and at most 0.14 eV, in 122 cases, and in r²SCAN+rVV10 by a mean 0.02 eV (1% of their mean size) and at most 0.15 eV, in 122 cases. It didn't repeat the formation energies.", "On lattice sites, a larger slab moved those differences in rev-vdW-DF2 by a mean 0.11 eV (13% of their mean size) and at most 0.53 eV, in 18 cases, and the formation energies by a mean 0.09 eV (5% of their mean size) and at most 0.59 eV, in 20 cases.", "Between the atoms, a larger slab moved those differences in rev-vdW-DF2 by a mean 0.08 eV (4% of their mean size) and at most 0.37 eV, in 9 cases, and the formation energies by a mean 0.05 eV (4% of their mean size) and at most 0.20 eV, in 9 cases.", "With three times the starts, on the same potential, 1 of 119 states and 1 of 15 tops were new or over 0.05 eV lower."], "barriers": {"from the face to the shallow state": "None is given, as the shallow state fell when shaken.", "from the shallow state to the deep state": "None is given, as the shallow state fell when shaken."}, "notes_on_the_results": {"doubts": ["The shallow state has one of the film's atoms 1.4 Å off its site, so its energy includes that rearrangement."]}, "run_times": ["rev-vdW-DF2 single points on a crystal at several volumes in VASP (2 atoms): 370 s on 16 vCPUs (AMD EPYC).", "RPBE single points on a crystal at several volumes in VASP (2 atoms): 45 s on 16 vCPUs (AMD EPYC).", "BEEF-vdW single points on a crystal at several volumes in VASP (2 atoms): 384 s on 16 vCPUs (AMD EPYC).", "r²SCAN+rVV10 single points on a crystal at several volumes in VASP (2 atoms): 132 s on 16 vCPUs (AMD EPYC).", "a search with the learned potential PET-MAD, 5 runs (60 to 61 atoms): 34 to 1,546 s each on 16 vCPUs (AMD EPYC).", "rev-vdW-DF2 relaxation of a slab in VASP, with the learned potential PET-MAD choosing the steps, 14 runs (60 to 61 atoms): 771 to 13,025 s each on 16 vCPUs (AMD EPYC, Intel Xeon).", "rev-vdW-DF2 single point on a slab in VASP, with Bader's charges by critic2, 7 runs (60 to 61 atoms): 978 to 2,024 s each on 16 vCPUs (AMD EPYC, Intel Xeon).", "RPBE, BEEF-vdW and r²SCAN+rVV10 single points on a slab in VASP, 5 runs (60 to 61 atoms): 2,669 to 5,811 s each on 16 vCPUs (AMD EPYC, Intel Xeon).", "rev-vdW-DF2 test for spin in VASP (60 atoms): 1,815 s on 16 vCPUs (AMD EPYC).", "rev-vdW-DF2 test for spin, force constants of a guest, and single point without it in VASP, 4 runs (61 atoms): 2,830 to 12,044 s each on 16 vCPUs (AMD EPYC, Intel Xeon).", "rev-vdW-DF2 search for a saddle in VASP, with the learned potential PET-MAD choosing the steps, 5 runs (61 atoms): 3,377 to 4,653 s each on 16 vCPUs (AMD EPYC, Intel Xeon).", "rev-vdW-DF2 relaxations from a saddle's two sides in VASP, with the learned potential PET-MAD choosing the steps, 3 runs (61 atoms): 6,926 to 21,801 s each on 16 vCPUs (AMD EPYC).", "rev-vdW-DF2 band between two minima in VASP, with the learned potential PET-MAD choosing the steps (61 atoms): 17,196 s on 32 vCPUs (AMD EPYC).", "rev-vdW-DF2 relaxation of a molecule, and its single points in four functionals, in VASP, 2 runs (2 atoms): 132 to 278 s each on 16 vCPUs (AMD EPYC, Intel Xeon)."]}